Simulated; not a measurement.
{"formula": "Na2CeS3", "space_group": "C2/m", "property": "lattice thermal conductivity", "of": {"temperature_K": 300}, "method": {"name": "the phonons' Boltzmann equation with three-phonon, four-phonon and isotope scattering, and wave-like tunnelling between branches, on forces from r²SCAN", "program": "The DFT code, phono3py 4.13 and FourPhonon 1.3, with our own scripts for the force constants", "known_error": "In our test of r²SCAN near 300 K on 44 crystals that are bonded in three dimensions, it lay typically 13% above single crystals' measured values and 50% above polycrystals', and one in ten was off by a factor of 2."}, "notes": ["The crystal is taken as perfectly ordered, and any mixing of its elements on one kind of site, as in a solid solution, would usually lower the conductivity, and greatly if their masses differ widely.", "The conductivity is a mean over directions, for the perfect lattice as it is at 0 K, whether or not that survives to this temperature.", "The force constants were fitted to the forces in 118 randomly displaced supercells, with Born charges found by perturbation theory with r²SCAN.", "The strongest bonds set the cubic forces' share, which says little of a loosely held atom.", "The carriers' medians are weighted by the heat that each mode carries, and that of the free path needn't be the product of the other two. These medians follow whichever modes still carry the heat, so more scattering can raise them.", "Branches are counted from the lowest at each wavevector.", "The phonons' mesh has 810 wavevectors, and a listed mode's share of the heat is that of all its equivalent wavevectors together. The modes nearest Γ also stand for the longer waves that the mesh misses, so their shares, and those of the lowest frequencies, depend on the mesh.", "Tunnelling between branches is in the conductivity, and is left out of the shares of the heat and of the medians.", "An element's sites are numbered in the order in which the structure lists them.", "Wavevectors q are in the reciprocal axes of the conventional cell.", "The remaining notes are on the crystal's structure and ground state.", "r²SCAN leaves the 4f electron of trivalent Ce at the Fermi level, which can make an insulator a metal. A partly filled 4f shell has several states in r²SCAN, and a calculation can end in one that is up to 0.1 eV per atom above the lowest.", "The gap in r²SCAN is typically 20 to 30% too narrow, by our tests."], "caution": "The crystal's structure or ground state is in some doubt; see the notes after the results.", "values": {"conductivity_W_per_m_K": 1.8, "conductivity_by_axis_W_per_m_K": {"a": 2.2, "b": 1.8, "c": 1.4}, "principal_conductivities_W_per_m_K": [1.3, 1.8, 2.2], "isotopically_pure_conductivity_W_per_m_K": 1.8, "conductivity_in_100_nm_grains_W_per_m_K": 1.4, "conductivity_by_axis_within_one_100_nm_grain_W_per_m_K": {"a": 1.7, "b": 1.5, "c": 1.1}, "frequency_below_which_heat_is_carried_in_100_nm_grains_cm-1": {"50%": 58, "90%": 146}, "percent_of_heat_by_the_lowest_three_branches_in_100_nm_grains": 73, "lattice_thermal_diffusivity_mm2_per_s": 1.1, "isochoric_heat_capacity_MJ_per_m3_K": 1.66, "heat_carriers": {"median_free_path_nm": 17, "median_speed_km_per_s": 2.3, "median_lifetime_ps": 6.8, "percent_of_heat_capacity_that_carries_half_the_heat": 1.4}, "frequency_below_which_heat_is_carried_cm-1": {"50%": 53, "90%": 132}, "percent_of_heat_by_frequency_cm-1": {"0 to 20": 9, "20 to 40": 25, "40 to 60": 29, "60 to 80": 16, "80 to 100": 8, "100 to 120": 2, "120 to 140": 3, "140 to 160": 3, "160 to 180": 1, "over 180": 5}, "percent_of_heat_by_branch": {"1": 26, "2": 22, "3": 30, "4": 6, "5": 2, "6": 1, "7 to 36": 13}, "modes_that_carry_the_most_heat": [{"branch": 3, "at": "q = (1/9, 0, 0)", "equivalent_wavevectors": 2, "frequency_cm-1": 26, "speed_km_per_s": 4.7, "lifetime_ps": 35, "percent_of_heat": 3.2}, {"branch": 3, "at": "q = (0, 0, 1/9)", "equivalent_wavevectors": 2, "frequency_cm-1": 23, "speed_km_per_s": 4.0, "lifetime_ps": 32, "percent_of_heat": 2.1}, {"branch": 1, "at": "q = (1/9, 0, −1/9)", "equivalent_wavevectors": 2, "frequency_cm-1": 16, "speed_km_per_s": 2.5, "lifetime_ps": 80, "percent_of_heat": 2.1}, {"branch": 2, "at": "q = (1/9, 0, −1/9)", "equivalent_wavevectors": 2, "frequency_cm-1": 16, "speed_km_per_s": 2.5, "lifetime_ps": 68, "percent_of_heat": 1.8}, {"branch": 3, "at": "q = (1/9, 1/5, −1/9)", "equivalent_wavevectors": 4, "frequency_cm-1": 38, "speed_km_per_s": 4.4, "lifetime_ps": 12, "percent_of_heat": 1.7}, {"branch": 3, "at": "q = (0, 1/5, 0)", "equivalent_wavevectors": 2, "frequency_cm-1": 27, "speed_km_per_s": 4.8, "lifetime_ps": 15, "percent_of_heat": 1.5}, {"branch": 2, "at": "q = (0, 1/5, 1/9)", "equivalent_wavevectors": 4, "frequency_cm-1": 20, "speed_km_per_s": 2.5, "lifetime_ps": 33, "percent_of_heat": 1.5}, {"branch": 1, "at": "q = (1/9, 0, 1/9)", "equivalent_wavevectors": 2, "frequency_cm-1": 23, "speed_km_per_s": 2.6, "lifetime_ps": 69, "percent_of_heat": 1.4}], "heat_capacity_weighted_anharmonic_linewidth_percent_of_frequency": 3.1, "that_linewidth_without_four_phonon_scattering_percent": 1.8, "cubic_forces_at_classical_thermal_displacements_percent_of_harmonic": 20, "four_phonon_percent_of_heat_carrying_phonons_scattering": 12, "tunnelling_percent_of_conductivity": 11}, "structure": {"cell": {"a": 7.043, "b": 12.189, "c": 6.96, "beta": 109.84}, "sites": [["Na", "2a", 0, 0, 0], ["Na", "2d", 0, 0.5, 0.5], ["Na", "4g", 0, 0.3399, 0], ["Ce", "4h", 0, 0.1673, 0.5], ["S", "4i", 0.2239, 0, 0.7322], ["S", "8j", 0.2454, 0.1772, 0.2699]], "relaxed_in": "r²SCAN", "starting_structure": "a calculated one, made by putting other elements into a structure from the Materials Project or the Crystallography Open Database and relaxing it with the learned potential PET-OMat"}, "ground_state": {"method": "r²SCAN", "program": "dft", "energy_above_hull_meV_per_atom": 0, "magnetic_order": "none"}, "notes_on_the_results": {"notes": ["The direction of the lowest principal value lies along the normal to a and b.", "The conductivity would be 16% higher without four-phonon scattering, and unchanged in the relaxation-time approximation.", "Our own correction for the longest sound waves, which phono3py's mesh samples poorly, gives 9% of the conductivity.", "The grains' walls are taken to scatter every phonon. The conductivity in grains includes 0.19 W/(m K) of tunnelling, which was calculated again with the walls' scattering added to the modes' widths. The values by axis within one grain include tunnelling.", "Tunnelling isn't calculated again for the mean values without four-phonon scattering and with one isotope of each element, but is held at 0.19 W/(m K).", "By the fitted force constants, the lowest optical mode at Γ is 88 cm⁻¹, with 86% of its kinetic energy on Ce; and the lowest mode of the waves that double the cell, at q = (0, 0, 1/2), is 47 cm⁻¹, moving the atoms mostly along b, with 66% of its kinetic energy on Ce and 29% on S (19% on S2). A mode can be low because its atoms are heavy, so these shares needn't show which atom is held most loosely.", "A separate calculation of its harmonic spectrum, by frozen waves, found no imaginary mode at its own wavevectors.", "The remaining notes are on the crystal's structure and ground state.", "Its Ce comes out tetravalent, with no moment, which is doubtful in a compound without N, O, F or Cl: in our tests Ce was trivalent in all 30 such compounds that had a gap and a measured structure, though most of their formulas ask for that. So the real crystal, if it exists, may have moments on Ce, and then a narrower gap or none, whatever the method's usual error."]}, "run_times": {"this_property": ["Drawing of randomly displaced supercells: 1 s on 4 vCPUs (AMD EPYC).", "r²SCAN single point, 104 runs: from 7 s (60 atoms, 4 k-points) to 58 s (60 atoms, 16 k-points) on 16 vCPUs (Intel Xeon), summing to 35 min.", "r²SCAN single point, 18 runs (36 atoms): from 25 s (2×2×2 k-mesh) to 37 s (9 k-points) on 4 vCPUs (Intel Xeon), summing to 9.4 min.", "r²SCAN DFPT permittivity and Born charges with their ground state (12 atoms, 4×4×4 k-mesh, 4×4×4 k-mesh for the field's response in a reduced basis, 6×6×6 k-mesh for the sum of the electric susceptibility): 3.5 min on 16 vCPUs (Intel Xeon).", "phono3py and FourPhonon, phonon Boltzmann transport with three-phonon scattering and randomly sampled four-phonon processes, after a fit of force constants to given forces (12 atoms, 810 three-phonon q-points): 6.3 min on 16 vCPUs (AMD EPYC).", "Together these used 12 vCPU-hours."]}}